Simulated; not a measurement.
{"formula": "CrRh4Pt", "space_group": "Pmmm", "property": "Bader charges", "method": {"name": "r²SCAN, with Bader's analysis of the density", "program": "our DFT code", "known_error": "In our tests on over 100 crystals, our DFT code's and VASP's mean charges of an element differed by 0.01 e in the median, and by about 0.3 e at most, in perchlorates, where our DFT code's match a calculation with all the electrons."}, "notes": ["Sites are numbered by element in the order of the structure's list, and are given only where an element's atoms differ by 0.05 e or more.", "A Bader charge is not an oxidation state: in a salt it's usually smaller, and in an alloy it also counts how the atoms share the space.", "Our own script averages the atoms' charges, and gives any maximum of the density on a bond between two like atoms of a non-metal or metalloid to those atoms.", "Electrons between the atoms, as in an electride, count as an atom's unless the density has a maximum there.", "The values leave out spin–orbit coupling.", "The remaining notes are on the crystal's structure and ground state.", "r²SCAN puts the magnetic metals Cr, Fe and Co too low in energy beside many of their compounds, so one that has been made can seem unstable, most of all where that element is among its competing phases.", "r²SCAN can give a metal moments that are too large, or that the real one lacks, and can choose the wrong order."], "values": {"mean_charges_e": {"Cr": 0.93, "Rh": -0.16, "Pt": -0.29}, "charges_of_unlike_sites_e": {"Rh1": 0.0, "Rh2": -0.32}, "mean_basin_volumes_Å3": {"Cr": 9.9, "Rh": 14.4, "Pt": 15.8}}, "structure": {"cell": {"a": 2.703, "b": 3.806, "c": 8.097}, "sites": [["Cr", "1a", 0, 0, 0], ["Rh", "2q", 0, 0, 0.3246], ["Rh", "2t", 0.5, 0.5, 0.1609], ["Pt", "1h", 0.5, 0.5, 0.5]], "relaxed_in": "r²SCAN", "starting_structure": "a calculated one from the Alexandria database"}, "ground_state": {"method": "r²SCAN", "program": "our DFT code", "energy_above_hull_meV_per_atom": 72, "magnetic_order": "antiferromagnetic"}, "run_times": {"this_property": ["Our DFT code, r²SCAN single point with Bader charges (12 atoms, 486 k-points, spin-polarised): 45 s on 16 vCPUs (Intel Xeon)."]}}